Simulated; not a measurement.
{"formula": "PrRhZn", "space_group": "Pnma", "property": "orbital make-up of the electronic states", "method": {"name": "r²SCAN, with Löwdin's projections of the states", "program": "our DFT code", "known_error": "In our tests on 61 crystals, our DFT code and VASP agreed within 0.05 eV on a centre and 1 point on a share nine times in ten, but another choice of orbitals often changes a share by 10 to 60% of itself, and typically moves a centre by 0.1 eV, or by 0.3 for an early metal's d and 0.7 for a metal's p."}, "notes": ["Our DFT code projects the states on free atoms' orbitals, made orthogonal by Löwdin's method, and our own script averages over energy, so counts and shares are approximate.", "A shell's centre is the mean energy of the middle 80% of its filled states, over all its element's atoms, and its marks are the means around their 10% and 90% points. Its count includes its share of the bonds, so a formally empty shell has one too.", "In our tests against measurement (in arXiv:1505.05245 and arXiv:2007.11150), r²SCAN put the d states of Zn and Cd 1.6 to 3.2 eV too high.", "Energies are from the Fermi level, and states are counted down to −12 eV, or −17 for Pr 5d and Zn 3d. A shell may have gaps between its marks, so its centre is a mean and needn't be a level. Weight in a distant band can pull a mark far out, and the centre too.", "Densities of states are of both spins, and are converged to about 5%, except beside narrow peaks and in dips. Those at the Fermi level are averaged over about 0.1 eV, so beside a steep edge they take in its tail.", "The rest of the states lies in shells that aren't named, such as most elements' outer s, or in no orbital, as between the atoms. Most metals' empty p shells aren't projected on, so their neighbours' counts and shares take in part of that weight.", "The d shell of Pr is wide enough to take in part of the neighbours' states, so its weight in the filled states and at the Fermi level can be too high.", "The remaining notes are on the crystal's structure and ground state.", "Pr is calculated as trivalent, with its 4f electrons held in the core, so their moment and levels are left out. Its PAW file is pslibrary's, regenerated with an added f projector that was set by agreement with VASP."], "values": {"filled_shells": {"Pr 5d": {"electrons_per_atom": 2.4, "centre_eV": -2.37, "lower_mark_eV": -4.8, "upper_mark_eV": -0.4}, "Rh 4d": {"electrons_per_atom": 8.6, "centre_eV": -2.25, "lower_mark_eV": -3.4, "upper_mark_eV": -1.4}, "Zn 3d": {"electrons_per_atom": 10.0, "centre_eV": -7.19, "lower_mark_eV": -7.4, "upper_mark_eV": -7.0}}, "states_at_the_fermi_level_per_eV_per_atom": 0.47, "mean_states_per_eV_per_atom_in_ranges_from_the_fermi_level": {"−1.5 to 0 eV": 0.46, "−0.3 to 0 eV": 0.42, "0 to 0.3 eV": 0.48, "0 to 1.5 eV": 0.62}, "shares_at_the_fermi_level_percent": {"Pr 5d": 45, "Rh 4d": 21, "Zn 3d": 1, "the rest": 33}, "states_at_the_fermi_level_per_eV_per_atom_of_its_element": {"Pr 5d": 0.64, "Rh 4d": 0.3, "Zn 3d": 0.008}}, "structure": {"cell": {"a": 7.299, "b": 4.036, "c": 16.478}, "sites": [["Pr", "4c", 0.0447, 0.25, 0.2174], ["Pr", "4c", 0.1684, 0.25, 0.4401], ["Rh", "4c", 0.2386, 0.25, 0.0659], ["Rh", "4c", 0.2498, 0.25, 0.8148], ["Zn", "4c", 0.1286, 0.25, 0.6488], ["Zn", "4c", 0.4988, 0.25, 0.56]], "relaxed_in": "r²SCAN", "starting_structure": "a calculated one from the Materials Project"}, "ground_state": {"method": "r²SCAN", "program": "our DFT code", "energy_above_hull_meV_per_atom": 0, "magnetic_order_without_4f_moments": "none"}, "notes_on_the_results": {"notes": ["Within 1.5 eV of the Fermi level the density of states, per eV and atom and averaged over about 0.1 eV, is highest (0.81) at +0.90 eV. Within 1.5 eV of the Fermi level it is lowest (0.37) at −0.90 eV."]}, "run_times": {"this_property": ["Our DFT code, r²SCAN single point with density of states (24 atoms, 135 k-points, 576-point k-mesh for the density of states): 2.0 min on 16 vCPUs (AMD EPYC)."]}}